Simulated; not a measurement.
{"formula": "Rb2PtI5", "space_group": "Cmmm", "property": "orbital make-up of the electronic states", "method": {"name": "r²SCAN+rVV10, with Löwdin's projections of the states", "program": "our DFT code", "known_error": "In our tests on 61 crystals, our DFT code and VASP agreed within 0.05 eV on a centre and 1 point on a share nine times in ten, but another choice of orbitals often changes a share by 10 to 60% of itself, and typically moves a centre by 0.1 eV, or by 0.3 for an early metal's d and 0.7 for a metal's p."}, "notes": ["Our DFT code projects the states on free atoms' orbitals, made orthogonal by Löwdin's method, and our own script averages over energy, so counts and shares are approximate.", "A shell's centre is the mean energy of the middle 80% of its filled states, over all its element's atoms, and its marks are the means around their 10% and 90% points. Its count includes its share of the bonds, so a formally empty shell has one too.", "Energies are from the Fermi level, and states are counted down to −12 eV, or −17 for Rb 4p and I 5p. A shell may have gaps between its marks, so its centre is a mean and needn't be a level. Weight in a distant band can pull a mark far out, and the centre too.", "Densities of states are of both spins, and are converged to about 5%, except beside narrow peaks and in dips. Those at the Fermi level are averaged over about 0.1 eV, so beside a steep edge they take in its tail.", "The empty d shell of Rb isn't projected on, though those of Ca, Sr and Ba are. So the other atoms' figures take in part of that weight, and can read up to about a fifth higher than they would beside one of those three.", "The rest of the states lies in shells that aren't named, such as most elements' outer s, or in no orbital, as between the atoms. Most metals' empty p shells aren't projected on, so their neighbours' counts and shares take in part of that weight.", "These states are calculated without spin–orbit coupling, which would split I 5p, Pt 5d and Rb 4p."], "caution": "The crystal's structure or ground state is in some doubt; see the notes after the results.", "values": {"filled_shells": {"Rb 4p": {"electrons_per_atom": 6.0, "centre_eV": -11.44, "lower_mark_eV": -11.5, "upper_mark_eV": -11.4}, "Pt 5d": {"electrons_per_atom": 8.7, "centre_eV": -3.73, "lower_mark_eV": -5.1, "upper_mark_eV": -1.7}, "I 5p": {"electrons_per_atom": 5.4, "centre_eV": -2.68, "lower_mark_eV": -5.0, "upper_mark_eV": -1.3}}, "states_at_the_fermi_level_per_eV_per_atom": 0.082, "mean_states_per_eV_per_atom_in_ranges_from_the_fermi_level": {"−1.5 to 0 eV": 0.44, "−0.3 to 0 eV": 0.059, "0 to 0.3 eV": 0.16, "0 to 1.5 eV": 0.25}, "shares_at_the_fermi_level_percent": {"I 5p": 56, "Pt 5d": 35, "the rest": 9}, "states_at_the_fermi_level_per_eV_per_atom_of_its_element": {"Pt 5d": 0.23, "I 5p": 0.074}}, "structure": {"cell": {"a": 9.95, "b": 11.897, "c": 5.671}, "sites": [["Rb", "4e", 0.25, 0.25, 0], ["Pt", "2c", 0.5, 0, 0.5], ["I", "2b", 0.5, 0, 0], ["I", "4h", 0.2303, 0, 0.5], ["I", "4j", 0, 0.2757, 0.5]], "relaxed_in": "r²SCAN+rVV10", "starting_structure": "a calculated one from the Alexandria database"}, "ground_state": {"method": "r²SCAN+rVV10", "program": "our DFT code", "energy_above_hull_meV_per_atom": 37, "magnetic_order": "none"}, "notes_on_the_results": {"notes": ["Within 1.5 eV of the Fermi level the density of states, per eV and atom and averaged over about 0.1 eV, is highest (1.97) at −1.40 eV. It stays above half of that from −2.63 to −1.23 eV, which reaches beyond those 1.5 eV. Within 1.5 eV of the Fermi level it is lowest (0.034) at the upper end of that range.", "The remaining notes are on the crystal's structure and ground state.", "In our runs, under 1% of the halogen-rich crystals that began from a measured structure were metals without moments. So the real crystal may distort, split its valences or take moments, and have a gap, though HSE06 seldom opened one in such a metal's own structure."]}, "run_times": {"this_property": ["Our DFT code, r²SCAN+rVV10 single point with density of states (8 atoms, 150 k-points, 972-point k-mesh for the density of states): 35 s on 16 vCPUs (Intel Xeon)."]}}